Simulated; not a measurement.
{"formula": "Ba2FeTiO6", "space_group": "P3m1", "property": "Bader charges", "method": {"name": "r²SCAN+U (U = 2.5 eV on Fe and 1.4 eV on Ti), with Bader's analysis of the density", "program": "our DFT code", "known_error": "In our tests on over 100 crystals, our DFT code's and VASP's mean charges of an element differed by 0.01 e in the median, and by about 0.3 e at most, in perchlorates, where our DFT code's match a calculation with all the electrons."}, "notes": ["Sites are numbered by element in the order of the structure's list, and are given only where an element's atoms differ by 0.05 e or more.", "A Bader charge is not an oxidation state: in a salt it's usually smaller, and in an alloy it also counts how the atoms share the space.", "Our own script averages the atoms' charges, and gives any maximum of the density on a bond between two like atoms of a non-metal or metalloid to those atoms.", "Electrons between the atoms, as in an electride, count as an atom's unless the density has a maximum there.", "The remaining notes are on the crystal's structure and ground state.", "r²SCAN+U can choose the wrong magnetic order, or give one to a crystal that really has none."], "caution": "The crystal's structure or ground state is in some doubt; see the notes after the results.", "values": {"mean_charges_e": {"Ba": 1.6, "Fe": 1.92, "Ti": 2.34, "O": -1.24}, "charges_of_unlike_sites_e": {"Fe1": 1.95, "Fe2": 1.88, "Fe3": 1.92, "Ti1": 2.32, "Ti2": 2.34, "Ti3": 2.37, "O1": -1.15, "O2": -1.2, "O3": -1.31, "O4": -1.27, "O5": -1.31, "O6": -1.22}, "mean_basin_volumes_Å3": {"Ba": 21.2, "Fe": 7.0, "Ti": 6.9, "O": 12.5}}, "structure": {"cell": {"a": 5.695, "c": 14.006}, "sites": [["Ba", "1a", 0, 0, 0], ["Ba", "1a", 0, 0, 0.3182], ["Ba", "1b", "1/3", "2/3", 0.4997], ["Ba", "1b", "1/3", "2/3", 0.8108], ["Ba", "1c", "2/3", "1/3", 0.1604], ["Ba", "1c", "2/3", "1/3", 0.6538], ["Fe", "1a", 0, 0, 0.566], ["Fe", "1a", 0, 0, 0.7563], ["Fe", "1b", "1/3", "2/3", 0.2533], ["Ti", "1b", "1/3", "2/3", 0.0597], ["Ti", "1c", "2/3", "1/3", 0.4054], ["Ti", "1c", "2/3", "1/3", 0.9037], ["O", "3d", 0.1477, 0.8523, 0.6517], ["O", "3d", 0.1838, 0.8162, 0.1626], ["O", "3d", 0.4998, 0.5002, 0.9919], ["O", "3d", 0.5032, 0.4968, 0.3317], ["O", "3d", 0.8293, 0.1707, 0.83], ["O", "3d", 0.8374, 0.1626, 0.4924]], "relaxed_in": "r²SCAN+U (U = 2.5 eV on Fe and 1.4 eV on Ti)", "starting_structure": "a calculated one from the Materials Project"}, "ground_state": {"method": "r²SCAN+U", "program": "our DFT code", "energy_above_hull_meV_per_atom": 32, "magnetic_order": "ferrimagnetic"}, "notes_on_the_results": {"notes": ["The remaining notes are on the crystal's structure and ground state.", "The crystal lies 32 meV per atom above another structure of this formula, one from our own calculations in space group R3m.", "The Fe ions lie on a symmetry axis and, by a rough count from the net moment, may have their d level partly filled, and no run started from a Jahn–Teller distortion that alternates from ion to ion. So r²SCAN+U could have missed a gap that needs such a distortion, or an order of the orbitals or charges.", "The ground state's Fermi level lies about 0.1 eV below a gap of about 0.5 eV, with 1 hole between them for every 30 atoms.", "The crystal comes out as a metal with its U, which suits insulators: a U favours moments, and an order of charges or orbitals that would open a gap can be missed."]}, "run_times": {"this_property": ["Our DFT code, r²SCAN+U single point with Bader charges (30 atoms, 288 k-points, spin-polarised): 1.9 min on 16 vCPUs (AMD EPYC)."]}}